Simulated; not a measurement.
{"material": "amorphous Ga₂₈Sb₁₂Se₆₀", "family": "infrared chalcogenide glasses", "design": {"base": "Se", "second": "Sb", "second_percent": 12, "third": "Ga", "third_percent": 28, "fourth": null, "fourth_percent": 0}, "nominal_atomic_percent": {"Ga": 28.0, "Sb": 12.0, "Se": 60.0}, "method": "One cell of this glass, which learned potentials quenched from the melt and DFT then relaxed. One cell's values scatter about the glass's. The melts were cooled under a load, which was chosen to bring six trial glasses near their measured densities. So fast a quench leaves more disorder than a real glass has, and the composition may really crystallise or unmix. VASP then calculated the cells in r²SCAN+rVV10 at one k-point, without spin. A cell counts as relaxed if no force is over 0.15 eV/Å. A learned potential proposes how the ions follow a strain or a field, and directions in which it slides are pinned. That can leave one cell's modulus a fifth too high. The moduli are Voigt's averages, an upper bound. Neighbours are counted within 0.4 Å of the sum of their covalent radii but not across four-membered rings, and their means are over the atoms. The mean bond length averages each kind of bond's median. The formation energy is from the elements' crystals and molecules, whose runs had their own cutoff and k-meshes, with no correction. The electrons' responses are plain r²SCAN's. The spectrum is of independent electrons on a finer mesh, with the empty bands raised by HSE06's shift. Tauc's line is fitted where α is 100,000 to 400,000 per cm. The index is at 1550 nm, from that spectrum alone. The index leaves out the defects' absorption, below the Tauc gap or under 0.25 eV in r²SCAN. A nearly gapless cell's index can be a fifth from the others'.", "check_against_measurements": {"summary": "Against measurements on chalcogenide films and glasses, this method's mean error, and its root-mean-square error in a change, were: density 3% low and 4% (32 cases, and 1 with no value); Young's modulus 14% low and 20% (32 cases); index 7% high and 11% (18 cases); dielectric constant κ 4% high and 24% (8 cases, and 2 with no value); Tauc gap 22% low and 29% (27 cases). Over amorphous materials of all sorts, they were 1% high and 2% for 50 bond lengths, and 1% high and 13% for 53 coordination numbers. Between like materials the Tauc gap did no better than predicting no change. There were too few cases to judge dielectric constant κ. No formation energy or thermal conductivity was compared.", "properties": {"density": {"bar": "met", "least_change_taken_as_resolved": "10%"}, "Young's modulus": {"bar": "missed, with an error in a change of 20%, against a bar of 13% and 44% for predicting no change", "least_change_taken_as_resolved": "22%"}, "refractive index": {"bar": "missed, with an error in a change of 11%, against a bar of 3.5% and 22% for predicting no change", "least_change_taken_as_resolved": "13%"}, "mean bond length": {"bar": "missed, with an error in a change of 2.7% among films, against a bar of 2% and 22% for predicting no change", "least_change_taken_as_resolved": "4%"}, "mean coordination number": {"bar": "missed, with an error in a change of 13% (15% among films), against a bar of 10% and 69% for predicting no change", "least_change_taken_as_resolved": "17%"}}, "failed": {"Tauc gap, between like materials": "an error in a change of 29%, against a bar of 9% and 24% for predicting no change"}}, "atoms_in_the_cell": {"Ga": 28, "Sb": 12, "Se": 60}, "density_g_per_cm3": 4.891, "youngs_modulus_gpa": 32.596, "mean_coordination": 3.08, "mean_bond_length_angstrom": 2.503, "formation_energy_ev_per_atom": -0.494, "static_dielectric_constant": 16.462, "refractive_index": 2.765, "tauc_gap_ev": 1.807, "bulk_modulus_gpa": 23.596, "shear_modulus_gpa": 12.836, "electronic_dielectric_constant": 7.474, "hse06_gap_between_levels_at_gamma_ev": 1.734, "failures": [], "structure_from_the_learned_potential": {"cubic_cell_side_angstrom": 13.965, "positions_angstrom": {"Ga": [[5.779, 7.536, 2.06], [1.271, 3.847, 8.035], [6.029, 8.23, 6.017], [3.897, 4.829, 6.654], [13.537, 5.852, 12.367], [12.99, 11.114, 2.833], [5.032, 13.803, 2.727], [10.117, 10.932, 4.971], [11.385, 8.016, 3.419], [11.763, 4.021, 3.736], [5.983, 1.872, 7.79], [2.495, 6.448, 0.341], [1.435, 13.764, 2.418], [8.16, 6.047, 4.023], [3.071, 1.479, 5.47], [7.694, 11.417, 11.997], [7.431, 5.324, 7.653], [12.171, 13.199, 9.956], [11.001, 0.656, 4.429], [7.112, 11.236, 4.456], [3.117, 3.022, 1.646], [10.754, 9.69, 10.187], [9.604, 1.649, 8.782], [6.461, 8.456, 9.85], [8.766, 12.984, 1.345], [13.937, 5.428, 1.951], [5.233, 8.842, 13.281], [13.116, 6.866, 8.902]], "Sb": [[10.566, 5.535, 0.507], [13.782, 10.133, 6.477], [4.048, 11.706, 11.183], [0.728, 13.351, 12.578], [0.344, 10.015, 10.56], [3.137, 11.445, 4.618], [8.263, 3.973, 10.857], [3.186, 4.887, 12.275], [2.995, 8.241, 7.968], [8.075, 2.558, 2.535], [12.968, 2.702, 10.233], [6.276, 0.747, 11.785]], "Se": [[12.919, 6.141, 4.037], [0.787, 3.789, 12.557], [8.32, 10.97, 6.461], [0.108, 7.217, 0.34], [11.207, 5.438, 11.957], [5.591, 11.273, 13.313], [3.88, 7.069, 5.693], [6.716, 0.294, 1.103], [12.688, 2.212, 4.937], [6.754, 12.74, 10.138], [2.327, 5.194, 2.474], [3.323, 12.382, 1.818], [5.628, 9.375, 3.932], [3.948, 0.727, 7.557], [3.64, 8.434, 1.149], [11.83, 9.505, 1.641], [5.935, 5.524, 3.309], [12.273, 0.379, 12.093], [10.192, 0.946, 2.099], [1.504, 13.635, 4.9], [9.163, 7.626, 2.683], [11.302, 8.931, 5.609], [1.184, 1.785, 1.23], [5.897, 2.787, 10.082], [2.462, 10.805, 7.28], [3.072, 5.2, 8.821], [11.864, 1.072, 8.286], [8.657, 0.64, 5.126], [4.655, 3.398, 13.837], [6.37, 6.07, 9.61], [0.48, 7.635, 6.94], [0.787, 9.907, 4.028], [9.457, 4.054, 4.458], [12.242, 10.013, 12.056], [5.583, 13.006, 4.915], [7.158, 7.835, 0.179], [10.719, 11.694, 8.895], [8.807, 11.055, 2.774], [8.501, 3.963, 0.318], [10.909, 7.661, 8.957], [0.593, 12.696, 9.92], [13.425, 12.906, 1.364], [12.949, 4.592, 8.064], [3.681, 0.257, 11.864], [8.15, 7.123, 6.258], [12.335, 3.669, 1.341], [11.984, 12.425, 4.801], [1.239, 1.839, 9.281], [9.292, 1.579, 11.146], [9.416, 4.121, 8.474], [4.457, 2.07, 3.509], [5.633, 9.635, 7.915], [9.517, 12.385, 13.144], [1.805, 10.699, 12.646], [6.102, 3.79, 6.293], [1.988, 3.647, 5.652], [8.383, 9.254, 11.149], [7.983, 0.379, 7.456], [4.383, 8.467, 11.123], [0.736, 7.081, 10.692]]}}, "structure_relaxed_by_dft": {"cubic_cell_side_angstrom": 14.039, "positions_angstrom": {"Ga": [[5.858, 7.645, 2.122], [1.242, 3.883, 8.037], [6.114, 8.273, 6.074], [3.908, 4.869, 6.671], [13.607, 5.903, 12.452], [13.068, 11.203, 2.906], [5.081, 13.888, 2.761], [10.196, 11.006, 5.002], [11.511, 8.054, 3.51], [11.849, 4.054, 3.786], [5.977, 1.877, 7.787], [2.54, 6.466, 0.338], [1.439, 13.819, 2.416], [8.238, 6.088, 4.045], [3.078, 1.508, 5.457], [7.713, 11.495, 12.048], [7.458, 5.319, 7.674], [12.2, 13.319, 10.049], [11.055, 0.679, 4.498], [7.193, 11.312, 4.488], [3.141, 3.012, 1.621], [10.812, 9.761, 10.299], [9.577, 1.586, 8.866], [6.543, 8.455, 9.926], [8.797, 13.091, 1.356], [14.033, 5.478, 1.983], [5.28, 8.934, 13.398], [13.2, 6.935, 8.961]], "Sb": [[10.629, 5.533, 0.536], [13.896, 10.21, 6.564], [4.078, 11.572, 11.043], [0.793, 13.434, 12.58], [0.29, 10.041, 10.61], [3.168, 11.547, 4.665], [8.198, 3.917, 10.936], [3.182, 4.888, 12.318], [3.047, 8.315, 8.019], [8.135, 2.586, 2.56], [12.982, 2.743, 10.266], [6.065, 0.668, 11.786]], "Se": [[13.045, 6.167, 4.099], [0.77, 3.82, 12.61], [8.388, 10.953, 6.491], [0.145, 7.26, 0.362], [11.275, 5.5, 12.055], [5.545, 11.407, 13.279], [3.942, 7.135, 5.751], [6.75, 0.328, 1.121], [12.756, 2.232, 4.989], [6.77, 12.778, 10.144], [2.362, 5.187, 2.459], [3.365, 12.428, 1.882], [5.702, 9.442, 3.986], [3.93, 0.746, 7.547], [3.681, 8.456, 1.177], [11.965, 9.539, 1.725], [6.014, 5.599, 3.321], [12.424, 0.497, 12.157], [10.24, 0.961, 2.156], [1.511, 13.724, 4.908], [9.308, 7.653, 2.723], [11.427, 9.023, 5.691], [1.242, 1.73, 1.148], [5.843, 2.757, 10.114], [2.526, 10.859, 7.353], [3.048, 5.24, 8.828], [11.858, 1.09, 8.352], [8.697, 0.633, 5.18], [4.648, 3.365, 13.839], [6.366, 6.079, 9.614], [0.518, 7.725, 7.008], [0.812, 10.016, 4.11], [9.527, 4.07, 4.465], [12.31, 10.071, 12.171], [5.643, 13.081, 4.952], [7.239, 8.022, 0.251], [10.681, 11.809, 9.079], [8.885, 11.146, 2.787], [8.56, 3.959, 0.346], [10.988, 7.733, 9.059], [0.54, 12.74, 9.981], [13.523, 12.924, 1.37], [13.003, 4.676, 8.103], [3.536, 0.138, 11.302], [8.232, 7.126, 6.302], [12.44, 3.703, 1.396], [12.054, 12.527, 4.869], [1.153, 1.871, 9.282], [9.212, 1.525, 11.222], [9.397, 4.083, 8.579], [4.475, 2.095, 3.501], [5.713, 9.666, 7.992], [9.534, 12.458, 13.223], [1.881, 10.684, 12.607], [6.114, 3.797, 6.293], [1.989, 3.683, 5.665], [8.438, 9.306, 11.244], [7.975, 0.346, 7.476], [4.473, 8.429, 11.234], [0.746, 7.149, 10.766]]}}, "run_times": ["melt and quench on a learned NEP in LAMMPS, and an anneal on PET-MAD-S 1.6, 6 runs (100 atoms): 1,155 to 1,335 s each on 4 vCPUs (AMD EPYC).", "r²SCAN+rVV10 relaxation in VASP, 6 runs (100 atoms): 432 to 962 s each on 16 vCPUs (AMD EPYC, Intel Xeon).", "r²SCAN response to a field in VASP, with no result, 2 runs: 63 to 110 s each on 16 vCPUs (AMD EPYC, Intel Xeon).", "r²SCAN+rVV10 elastic constants in VASP, 6 runs (100 atoms): 596 to 1,116 s each on 16 vCPUs (AMD EPYC, Intel Xeon).", "HSE06 levels in VASP, 4 runs (100 atoms): 125 to 223 s each on 16 vCPUs (AMD EPYC, Intel Xeon).", "r²SCAN optical spectrum in VASP, 4 runs (100 atoms): 480 to 650 s each on 16 vCPUs (AMD EPYC, Intel Xeon).", "r²SCAN response to a field in VASP, 2 runs (100 atoms): 926 to 1,250 s each on 16 vCPUs (AMD EPYC, Intel Xeon).", "r²SCAN+rVV10 force constants in VASP, 2 runs (100 atoms): 603 to 1,141 s each on 16 vCPUs (AMD EPYC, Intel Xeon)."]}